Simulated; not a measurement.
{"formula": "ErNiSb", "space_group": "F-43m", "property": "orbital make-up of the electronic states", "method": {"name": "r²SCAN, with Löwdin's projections of the states", "program": "our DFT code", "known_error": "In our tests on 61 crystals, our DFT code and VASP agreed within 0.05 eV on a centre and 1 point on a share nine times in ten, but another choice of orbitals often changes a share by 10 to 60% of itself, and typically moves a centre by 0.1 eV, or by 0.3 for an early metal's d and 0.7 for a metal's p."}, "notes": ["Our DFT code projects the states on free atoms' orbitals, made orthogonal by Löwdin's method, and our own script averages over energy, so counts and shares are approximate.", "A shell's centre is the mean energy of the middle 80% of its filled states, over all its element's atoms, and its marks are the means around their 10% and 90% points. Its count includes its share of the bonds, so a formally empty shell has one too.", "Energies are from the valence-band top, and states are counted down to −12 eV, or −17 for Er 5d, Sb 5s and Sb 5p. A shell may have gaps between its marks, so its centre is a mean and needn't be a level. Weight in a distant band can pull a mark far out, and the centre too.", "The shares of the highest filled and the lowest empty state are means over any states that are degenerate with them. Those within 0.3 eV can differ, since a flatter band nearby can outweigh that state.", "The rest of the states lies in shells that aren't named, such as most elements' outer s, or in no orbital, as between the atoms. Most metals' empty p shells aren't projected on, so their neighbours' counts and shares take in part of that weight.", "The d shell of Er is wide enough to take in part of the neighbours' states, so its weight in the filled states can be too high.", "These states are calculated without spin–orbit coupling, which would split Sb 5p.", "The remaining notes are on the crystal's structure and ground state.", "Er is calculated as trivalent, with its 4f electrons held in the core, so their moment and levels are left out. Its PAW file is pslibrary's, regenerated with an added f projector that was set by agreement with VASP.", "The ground state's values with spin–orbit coupling are our DFT code's without it, plus the changes that VASP finds in r²SCAN, since our DFT code can't add it with our PAW files that hold 4f electrons in the core."], "caution": "The crystal's structure or ground state is in some doubt; see the notes after the results.", "values": {"filled_shells": {"Er 5d": {"electrons_per_atom": 2.3, "centre_eV": -2.76, "lower_mark_eV": null, "upper_mark_eV": -0.8}, "Ni 3d": {"electrons_per_atom": 8.9, "centre_eV": -1.89, "lower_mark_eV": -3.2, "upper_mark_eV": -1.1}, "Sb 5s": {"electrons_per_atom": 1.5, "centre_eV": -10.06, "lower_mark_eV": -10.7, "upper_mark_eV": -7.9}, "Sb 5p": {"electrons_per_atom": 3.7, "centre_eV": -3.39, "lower_mark_eV": -5.1, "upper_mark_eV": -1.1}}, "shares_within_0.3_eV_of_the_valence_band_top_percent": {"Er 5d": 60, "Sb 5p": 20, "Ni 3d": 13, "the rest": 7}, "shares_within_0.3_eV_of_the_conduction_band_bottom_percent": {"Er 5d": 43, "Ni 3d": 38, "Sb 5p": 13, "the rest": 5}, "shares_of_the_highest_filled_state_percent": {"Er 5d": 73, "Sb 5p": 15, "Ni 3d": 4, "the rest": 8}, "shares_of_the_lowest_empty_state_percent": {"Ni 3d": 44, "Er 5d": 41, "Sb 5p": 12, "the rest": 3}}, "structure": {"cell": {"a": 6.268}, "sites": [["Er", "4a", 0, 0, 0], ["Ni", "4c", 0.25, 0.25, 0.25], ["Sb", "4b", 0.5, 0.5, 0.5]], "relaxed_in": "r²SCAN", "starting_structure": "a measured one from the Crystallography Open Database"}, "ground_state": {"method": "r²SCAN", "program": "our DFT code", "energy_above_hull_meV_per_atom": 0, "magnetic_order_without_4f_moments": "none"}, "notes_on_the_results": {"notes": ["Part of Er 5d lies far down, among the s bands, which pull its lower mark down to −7.7 eV, so that isn't given as a value.", "The remaining notes are on the crystal's structure and ground state.", "Without spin–orbit coupling, a narrow gap in r²SCAN of a compound of Sb, Te, Hg or Tl can be too wide as well as too narrow."]}, "run_times": {"this_property": ["Our DFT code, r²SCAN single point with density of states (3 atoms, 8×8×8 k-mesh, 15×15×15 k-mesh for the density of states): 9 s on 4 vCPUs (AMD EPYC)."]}}